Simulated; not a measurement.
{"formula": "La3InS6", "space_group": "P2_12_12", "property": "orbital make-up of the electronic states", "method": {"name": "r²SCAN, with Löwdin's projections of the states", "program": "our DFT code", "known_error": "In our tests on 61 crystals, our DFT code and VASP agreed within 0.05 eV on a centre and 1 point on a share nine times in ten, but another choice of orbitals often changes a share by 10 to 60% of itself, and typically moves a centre by 0.1 eV, or by 0.3 for an early metal's d and 0.7 for a metal's p."}, "notes": ["Our DFT code projects the states on free atoms' orbitals, made orthogonal by Löwdin's method, and our own script averages over energy, so counts and shares are approximate.", "A shell's centre is the mean energy of the middle 80% of its filled states, over all its element's atoms, and its marks are the means around their 10% and 90% points. Its count includes its share of the bonds, so a formally empty shell has one too.", "Energies are from the valence-band top, and states are counted down to −12 eV, or −17 for La 5d, In 5s, In 5p and S 3p. A shell may have gaps between its marks, so its centre is a mean and needn't be a level. Weight in a distant band can pull a mark far out, and the centre too.", "The shares of the highest filled and the lowest empty state are means over any states that are degenerate with them. Those within 0.3 eV can differ, since a flatter band nearby can outweigh that state.", "The rest of the states lies in shells that aren't named, such as most elements' outer s, or in no orbital, as between the atoms. Most metals' empty p shells aren't projected on, so their neighbours' counts and shares take in part of that weight.", "The d shell of La is wide enough to take in part of the neighbours' states, so its weight in the filled states can be too high.", "The f shell of La is empty in the free atom, so its count is mixed in from other states, and its weight in the filled states depends much on the projection.", "r²SCAN puts the empty f levels of La too low, so their share of the lowest empty states can be too high.", "These states are calculated without spin–orbit coupling, which would split In 5p.", "The remaining notes are on the crystal's structure and ground state.", "The gap in r²SCAN is typically 20 to 30% too narrow, by our tests."], "structure": {"cell": {"a": 14.012, "b": 17.003, "c": 4.09}, "sites": [["La", "4c", 0.0355, 0.2203, 0.2474], ["La", "4c", 0.1914, 0.6421, 0.2463], ["La", "4c", 0.2486, 0.3899, 0.2427], ["In", "2a", 0, 0, 0.9244], ["In", "2b", 0, 0.5, 0.7462], ["S", "4c", 0.0193, 0.3984, 0.2461], ["S", "4c", 0.103, 0.912, 0.2628], ["S", "4c", 0.1058, 0.1068, 0.7489], ["S", "4c", 0.114, 0.7432, 0.7476], ["S", "4c", 0.1767, 0.2823, 0.7447], ["S", "4c", 0.1861, 0.5168, 0.7459]], "relaxed_in": "r²SCAN", "starting_structure": "a measured one from the Crystallography Open Database"}, "values": {"filled_shells": {"La 5d": {"electrons_per_atom": 1.7, "centre_eV": null, "lower_mark_eV": null, "upper_mark_eV": -1.1}, "La 4f": {"electrons_per_atom": 0.2, "centre_eV": -1.51, "lower_mark_eV": -4.9, "upper_mark_eV": -0.6}, "In 5s": {"electrons_per_atom": 0.9, "centre_eV": -5.99, "lower_mark_eV": -12.2, "upper_mark_eV": -3.3}, "In 5p": {"electrons_per_atom": 1.5, "centre_eV": null, "lower_mark_eV": null, "upper_mark_eV": -1.5}, "S 3p": {"electrons_per_atom": 4.7, "centre_eV": -1.93, "lower_mark_eV": -3.7, "upper_mark_eV": -0.7}}, "shares_within_0.3_eV_of_the_valence_band_top_percent": {"S 3p": 90, "La 5d": 3, "La 4f": 3, "the rest": 3}, "shares_within_0.3_eV_of_the_conduction_band_bottom_percent": {"La 5d": 78, "S 3p": 8, "La 4f": 6, "In 5s": 2, "In 5p": 1, "the rest": 6}, "shares_of_the_highest_filled_state_percent": {"S 3p": 91, "La 4f": 3, "La 5d": 1, "In 5p": 1, "the rest": 3}, "shares_of_the_lowest_empty_state_percent": {"La 5d": 81, "S 3p": 6, "La 4f": 3, "In 5s": 2, "In 5p": 1, "the rest": 6}}, "ground_state": {"method": "r²SCAN", "program": "our DFT code", "energy_above_hull_meV_per_atom": 0, "magnetic_order": "none"}, "notes_on_the_results": {"notes": ["Part of La 5d lies far down, among the s bands, which pull its lower mark down to −11.5 eV, and can pull its centre too, which comes out at −3.35 eV, so neither is given as a value.", "Part of In 5p lies far down, among the s bands, which pull its lower mark down to −12.6 eV, and can pull its centre too, which comes out at −5.77 eV, so neither is given as a value."]}, "run_times": {"this_property": ["Our DFT code, r²SCAN single point with density of states (40 atoms, 54 k-points, 224-point k-mesh for the density of states): 7.0 min on 16 vCPUs (AMD EPYC)."]}}